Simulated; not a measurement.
{"formula": "Sr2PtGa", "space_group": "P2_1/m", "property": "orbital make-up of the electronic states", "method": {"name": "r²SCAN, with Löwdin's projections of the states", "program": "our DFT code", "known_error": "In our tests on 61 crystals, our DFT code and VASP agreed within 0.05 eV on a centre and 1 point on a share nine times in ten, but another choice of orbitals often changes a share by 10 to 60% of itself, and typically moves a centre by 0.1 eV, or by 0.3 for an early metal's d and 0.7 for a metal's p."}, "notes": ["Our DFT code projects the states on free atoms' orbitals, made orthogonal by Löwdin's method, and our own script averages over energy, so counts and shares are approximate.", "A shell's centre is the mean energy of the middle 80% of its filled states, over all its element's atoms, and its marks are the means around their 10% and 90% points. Its count includes its share of the bonds, so a formally empty shell has one too.", "Energies are from the Fermi level, and states are counted down to −12 eV, or −17 for Ga 4s and Ga 4p. A shell may have gaps between its marks, so its centre is a mean and needn't be a level. Weight in a distant band can pull a mark far out, and the centre too.", "Densities of states are of both spins, and are converged to about 5%, except beside narrow peaks and in dips. Those at the Fermi level are averaged over about 0.1 eV, so beside a steep edge they take in its tail.", "The rest of the states lies in shells that aren't named, such as most elements' outer s, or in no orbital, as between the atoms. Most metals' empty p shells aren't projected on, so their neighbours' counts and shares take in part of that weight.", "The empty d shell of Sr is projected on for the shares, and not for the counts.", "The d shell of Sr is wide enough to take in part of the neighbours' states, so its weight at the Fermi level can be too high.", "These states are calculated without spin–orbit coupling, which would split Pt 5d."], "caution": "The crystal's structure or ground state is in some doubt; see the notes after the results.", "structure": {"cell": {"a": 6.066, "b": 4.392, "c": 8.995, "beta": 104.56}, "sites": [["Sr", "2e", 0.2061, 0.25, 0.4265], ["Sr", "2e", 0.7255, 0.25, 0.93], ["Pt", "2e", 0.1679, 0.25, 0.7764], ["Ga", "2e", 0.6657, 0.25, 0.275]], "relaxed_in": "r²SCAN", "starting_structure": "a calculated one from the Alexandria database"}, "values": {"filled_shells": {"Pt 5d": {"electrons_per_atom": 9.3, "centre_eV": -3.1, "lower_mark_eV": -3.7, "upper_mark_eV": -2.2}, "Ga 4s": {"electrons_per_atom": 1.6, "centre_eV": -6.22, "lower_mark_eV": -7.5, "upper_mark_eV": -1.9}, "Ga 4p": {"electrons_per_atom": 2.9, "centre_eV": -1.95, "lower_mark_eV": -4.1, "upper_mark_eV": -0.2}}, "states_at_the_fermi_level_per_eV_per_atom": 0.51, "mean_states_per_eV_per_atom_in_ranges_from_the_fermi_level": {"−1.5 to 0 eV": 0.46, "−0.3 to 0 eV": 0.6, "0 to 0.3 eV": 0.56, "0 to 1.5 eV": 0.75}, "shares_at_the_fermi_level_percent": {"Sr 4d": 39, "Ga 4p": 35, "Pt 5d": 11, "Ga 4s": 2, "the rest": 14}, "states_at_the_fermi_level_per_eV_per_atom_of_its_element": {"Sr 4d": 0.39, "Pt 5d": 0.22, "Ga 4s": 0.031, "Ga 4p": 0.72}}, "ground_state": {"method": "r²SCAN", "program": "our DFT code", "energy_above_hull_meV_per_atom": 11, "magnetic_order": "ferromagnetic", "kind_of_order_is_decided_in_this_method": false}, "notes_on_the_results": {"notes": ["Within 1.5 eV of the Fermi level the density of states, per eV and atom and averaged over about 0.1 eV, is highest (0.90) at +1.05 eV. Within 1.5 eV of the Fermi level it is lowest (0.26) at the lower end of that range.", "The remaining notes are on the crystal's structure and ground state.", "The magnetic order is undecided, since the lowest states are too close to rank with confidence. DFT often gives a metal weak moments that the real one lacks, so this one's may not be real."]}, "run_times": {"this_property": ["Our DFT code, r²SCAN single point with density of states, 2 runs (8 atoms, 192 k-points, 1,320-point k-mesh for the density of states, spin-polarised): 77 to 90 s each on 16 vCPUs (AMD EPYC).", "Of these, the runs added for the analysis of the shells (methods run: r²SCAN) used 24 vCPU-minutes.", "Of these, the runs added for the analysis of the Fermi level (methods run: r²SCAN) used 21 vCPU-minutes.", "A calculation may also rest on runs that weren't added for it."]}}